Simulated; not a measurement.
{"formula": "LiGa(BO3)(OH)·H2O", "space_group": "Cc", "property": "Bader charges", "method": {"name": "r²SCAN+rVV10, with Bader's analysis of the density", "program": "our DFT code", "known_error": "In our tests on over 100 crystals, our DFT code's and VASP's mean charges of an element differed by 0.01 e in the median, and by about 0.3 e at most, in perchlorates, where our DFT code's match a calculation with all the electrons."}, "notes": ["Sites are numbered by element in the order of the structure's list, and are given only where an element's atoms differ by 0.05 e or more.", "A Bader charge is not an oxidation state: in a salt it's usually smaller, and in an alloy it also counts how the atoms share the space.", "Our own script averages the atoms' charges, and gives any maximum of the density on a bond between two like atoms of a non-metal or metalloid to those atoms.", "The remaining notes are on the crystal's structure and ground state.", "The gap in r²SCAN+rVV10 is typically 20 to 30% too narrow, by our tests."], "structure": {"cell": {"a": 4.814, "b": 8.342, "c": 11.567, "beta": 91.98}, "sites": [["Li", "4a", 0, -0.0024, 0], ["Ga", "4a", 0.0063, 0.3333, 0.1162], ["H", "4a", 0.0322, 0.1203, 0.3095], ["H", "4a", 0.1717, 0.3937, 0.3032], ["H", "4a", 0.1938, 0.0456, 0.8092], ["B", "4a", 0.0006, 0.3358, 0.5627], ["O", "4a", 0.0234, 0.0077, 0.3339], ["O", "4a", 0.1386, 0.4792, 0.5564], ["O", "4a", 0.1451, 0.1946, 0.5656], ["O", "4a", 0.2162, 0.1656, 0.0657], ["O", "4a", 0.5045, 0.1618, 0.7749]], "relaxed_in": "r²SCAN+rVV10", "starting_structure": "a calculated one from the Materials Project"}, "values": {"mean_charges_e": {"Li": 0.9, "Ga": 1.98, "H": 0.62, "B": 2.43, "O": -1.43}, "charges_of_unlike_sites_e": {"O1": -1.29, "O2": -1.53, "O3": -1.53, "O4": -1.53, "O5": -1.28}, "mean_basin_volumes_Å3": {"Li": 2.9, "Ga": 8.9, "H": 2.0, "B": 1.6, "O": 18.0}}, "ground_state": {"method": "r²SCAN+rVV10", "program": "our DFT code", "energy_above_hull_meV_per_atom": 32, "magnetic_order": "none"}, "notes_on_the_results": {"notes": ["The basins leave out 5% of the cell, where the density is under 0.001 electrons per bohr³."]}, "run_times": {"this_property": ["Our DFT code, r²SCAN+rVV10 single point with Bader charges (22 atoms, 192 k-points): 24 s on 16 vCPUs (Intel Xeon)."]}}